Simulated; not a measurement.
{"formula": "Li4HoEr3S8", "space_group": "R-3m", "property": "electric field gradients and quadrupole couplings", "method": {"name": "r²SCAN", "program": "our DFT code", "known_error": "In our tests on 74 crystals, 83 quadrupole couplings of various elements lay typically 10% from the measured ones, and within 25% four times in five, though small ones can be far off."}, "notes": ["The gradients are for atoms at rest. Vzz is the tensor's principal value of largest size. A coupling is the size of eQVzz/h, for the isotope's tabulated quadrupole moment Q (Stone, IAEA, INDC(NDS)-0833, 2021). A site's number counts its element's sites in the structure's order.", "Any hyperfine field from the 4f moments of Ho and Er is left out.", "The remaining notes are on the crystal's structure and ground state.", "Ho and Er are calculated as trivalent, with their 4f electrons held in the core, so those moments and levels are left out. Their PAW files are pslibrary's, regenerated with an added f projector that was set by agreement with VASP.", "The gap in r²SCAN is usually too narrow, but the 4f levels that are left out, above all Pr's and Tb's, can really lie inside a wide gap, and make the real one narrower still."], "values": {"sites": {"Li1": {"Vzz_1e21_V_per_m2": 0.019, "asymmetry": 0.0, "Vzz_axis": "along c", "isotope": "7Li", "quadrupole_coupling_size_MHz": 0.018, "highest_NQR_line_MHz": 0.009}, "Li2": {"Vzz_1e21_V_per_m2": 0.021, "asymmetry": 0.05, "Vzz_axis": "along c", "isotope": "7Li", "quadrupole_coupling_size_MHz": 0.02, "highest_NQR_line_MHz": 0.01}, "Ho": {"Vzz_1e21_V_per_m2": null}, "Er": {"Vzz_1e21_V_per_m2": null}, "S1": {"Vzz_1e21_V_per_m2": -0.31, "asymmetry": 0.0, "isotope": "33S", "quadrupole_coupling_size_MHz": 0.517, "highest_NQR_line_MHz": 0.259}, "S2": {"Vzz_1e21_V_per_m2": -0.27, "asymmetry": 0.55, "isotope": "33S", "quadrupole_coupling_size_MHz": 0.458, "highest_NQR_line_MHz": 0.241}}}, "structure": {"cell": {"a": 7.738, "c": 18.474}, "sites": [["Li", "3a", 0, 0, 0], ["Li", "9e", 0.5, 0, 0], ["Ho", "3b", 0, 0, 0.5], ["Er", "9d", 0.5, 0, 0.5], ["S", "6c", 0, 0, 0.2492], ["S", "18h", 0.1662, 0.8338, 0.084]], "relaxed_in": "r²SCAN", "starting_structure": "a calculated one from the Alexandria database"}, "ground_state": {"method": "r²SCAN", "program": "our DFT code", "energy_above_hull_meV_per_atom": 0, "magnetic_order_without_4f_moments": "none"}, "notes_on_the_results": {"notes": ["In 10²¹ V/m², Vzz comes out as +2.1 (asymmetry 0.00) at Ho and +1.88 (asymmetry 0.07) at Er. That isn't given as a value, since the 4f electrons are frozen as a round shell, which leaves out their own gradient."]}, "run_times": {"this_property": ["Our DFT code, r²SCAN single point with electric field gradients (16 atoms, 5×5×5 k-mesh): 27 s on 4 vCPUs (Intel Xeon)."]}}